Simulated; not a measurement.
{"formula": "Zr5Ti7O24", "space_group": "P2", "property": "Bader charges", "method": {"name": "r²SCAN, with Bader's analysis of the density", "program": "our DFT code", "known_error": "In our tests on over 100 crystals, our DFT code's and VASP's mean charges of an element differed by 0.01 e in the median, and by about 0.3 e at most, in perchlorates, where our DFT code's match a calculation with all the electrons."}, "notes": ["Sites are numbered by element in the order of the structure's list, and are given only where an element's atoms differ by 0.05 e or more.", "A Bader charge is not an oxidation state: in a salt it's usually smaller, and in an alloy it also counts how the atoms share the space.", "Our own script averages the atoms' charges, and gives any maximum of the density on a bond between two like atoms of a non-metal or metalloid to those atoms.", "The remaining notes are on the crystal's structure and ground state.", "In a wide-gap oxide of Ti, V, Nb, Ta, Mo or W, the gap in r²SCAN is typically 0 to 15% below the measured edge of absorption, by our tests."], "values": {"mean_charges_e": {"Zr": 2.7, "Ti": 2.36, "O": -1.25}, "charges_of_unlike_sites_e": {"O1": -1.27, "O2": -1.24, "O3": -1.25, "O4": -1.23, "O5": -1.24, "O6": -1.21, "O7": -1.29, "O8": -1.25, "O9": -1.25, "O10": -1.28, "O11": -1.27, "O12": -1.26}, "mean_basin_volumes_Å3": {"Zr": 10.1, "Ti": 7.0, "O": 12.3}}, "structure": {"cell": {"a": 4.804, "b": 5.488, "c": 14.972, "beta": 92.28}, "sites": [["Zr", "1a", 0, 0, 0], ["Zr", "1b", 0, 0.4078, 0.5], ["Zr", "1c", 0.5, 0.4903, 0], ["Zr", "2e", 0.0207, 0.9733, 0.3349], ["Ti", "1d", 0.5, 0.8621, 0.5], ["Ti", "2e", 0.024, 0.382, 0.1716], ["Ti", "2e", 0.4742, 0.5033, 0.6698], ["Ti", "2e", 0.4783, 0.8814, 0.834], ["O", "2e", 0.1919, 0.3035, 0.9349], ["O", "2e", 0.197, 0.0775, 0.7815], ["O", "2e", 0.2201, 0.2861, 0.6152], ["O", "2e", 0.2209, 0.5853, 0.7682], ["O", "2e", 0.2464, 0.0836, 0.4479], ["O", "2e", 0.2574, 0.3019, 0.276], ["O", "2e", 0.2423, 0.7638, 0.5922], ["O", "2e", 0.2741, 0.0939, 0.1084], ["O", "2e", 0.2714, 0.588, 0.113], ["O", "2e", 0.2812, 0.7942, 0.9378], ["O", "2e", 0.2915, 0.5891, 0.4279], ["O", "2e", 0.3386, 0.8048, 0.2728]], "relaxed_in": "r²SCAN", "starting_structure": "a calculated one from the Alexandria database"}, "ground_state": {"method": "r²SCAN", "program": "our DFT code", "energy_above_hull_meV_per_atom": 27, "magnetic_order": "none"}, "notes_on_the_results": {"notes": ["The remaining notes are on the crystal's structure and ground state.", "Another structure of this formula, one from the Materials Project in space group Pc, lies 13 meV per atom below the crystal."]}, "run_times": {"this_property": ["Our DFT code, r²SCAN single point with Bader charges (36 atoms, 100 k-points): 38 s on 16 vCPUs (AMD EPYC)."]}}